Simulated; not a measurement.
{"formula": "K2CuCr2O8·2H2O", "space_group": "P-1", "property": "relaxed structure and formation energy", "method": {"name": "r²SCAN+U (U = 3 eV on Cu and 1 eV on Cr)", "program": "dft", "known_error": "On oxides, oxysalts and halides of mono- and divalent Cu in our tests, each left out of the fit of its elements' energies, it missed measured formation enthalpies by 0.02 eV per atom on average. Its competing phases and elements may have used any of our builds. Put on one zero, their energies agreed within 0.13 meV per atom in nine of ten, but about one magnetic run in fifty ended in another state."}, "notes": ["The hull is built from a list of measured and predicted phases of these elements, in the same method. Most of those were relaxed by a learned potential and then loosely by DFT, which in a few left the potential's cell as it was.", "The energies of the metals with a U, and of O₂, F₂ and Cl₂, each have a shift that is fitted to measured formation enthalpies.", "The formation energy leaves out zero-point energy, which matters with so much hydrogen.", "A label such as O1 counts that element's sites, in the structure's order.", "The formation energy is relative to bcc K, Cu's fitted energy, Cr's fitted energy, O₂'s fitted energy and H₂ molecules.", "Our list of phases has no other structure of this formula, so none was compared.", "Its gap is called direct or indirect in the zone of the magnetic cell, which is twice as large as the crystal's primitive cell and folds its bands.", "In our tests on ten oxides and oxychlorides of divalent Cu, the gap in r²SCAN with a U missed measured ones by 0.4 eV on average, and was from 1.0 too narrow to 0.4 too wide.", "r²SCAN+U can choose the wrong magnetic order, or give one to a crystal that really has none."], "caution": "Some of these results are doubtful; see the notes after them.", "structure": {"cell": {"a": 5.795, "b": 6.222, "c": 7.368, "alpha": 110.36, "beta": 95.5, "gamma": 108.04}, "sites": [["K", "2i", 0.3487, 0.6996, 0.2408], ["Cu", "1a", 0, 0, 0], ["Cr", "2i", 0.307, 0.6604, 0.7643], ["O", "2i", 0.0596, 0.9859, 0.2647], ["O", "2i", 0.089, 0.7102, 0.8907], ["O", "2i", 0.215, 0.3616, 0.6272], ["O", "2i", 0.3489, 0.8151, 0.6273], ["O", "2i", 0.4319, 0.2596, 0.0785], ["H", "2i", 0.068, 0.1404, 0.7089], ["H", "2i", 0.1064, 0.1411, 0.3829]], "relaxed_in": "r²SCAN+U (U = 3 eV on Cu and 1 eV on Cr)", "before_relaxation": {"source": "a calculated one from the Open Quantum Materials Database", "space_group": "P-1", "cell": {"a": 5.72, "b": 6.136, "c": 7.198, "alpha": 108.87, "beta": 97, "gamma": 108.35}, "sites": [["K", "2i", 0.346, 0.6951, 0.2366], ["Cu", "1a", 0, 0, 0], ["Cr", "2i", 0.3133, 0.6606, 0.7593], ["O", "2i", 0.0601, 0.9788, 0.2657], ["O", "2i", 0.0929, 0.7052, 0.8878], ["O", "2i", 0.2208, 0.3567, 0.6158], ["O", "2i", 0.3525, 0.8252, 0.6202], ["O", "2i", 0.4151, 0.2576, 0.0761], ["H", "2i", 0.0729, 0.1488, 0.7047], ["H", "2i", 0.1183, 0.1393, 0.3873]]}}, "values": {"formation_energy_eV_per_atom": -1.564, "energy_above_hull_meV_per_atom": 0, "band_gap_eV": 2.36, "gap_is_direct": false, "least_direct_gap_eV": 2.39, "density_g_per_cm3": 2.95, "volume_Å3_per_atom": 12.14, "magnetic_order": "antiferromagnetic", "kind_of_order_is_decided_in_this_method": false, "net_moment_μB_per_formula_unit": 0.0, "dimensions_of_bonding": 3, "is_polar": false, "nearest_neighbours_Å": {"O–H": 0.99, "Cr–O": 1.61, "Cu–O": 1.95, "K–O": 2.68}, "neighbours": {"K": "8 O at 2.68 to 2.89 Å [1 more O at 3.44 Å]", "Cu": "6 O (2 at 1.95, 2 at 1.98 and 2 at 2.40 Å) [CuO₆ octahedron, uneven bonds]", "Cr": "4 O at 1.61 to 1.68 Å [CrO₄ tetrahedron]", "O1": "2 H at 0.99 Å (106° apart), 1 Cu at 1.98 Å and 1 K at 2.77 Å", "O2": "1 Cr at 1.68 Å, 1 Cu at 1.95 Å (Cr–O–Cu 132°) and 2 K at 2.77 and 2.89 Å", "O3": "1 Cr at 1.65 Å and 1 K at 2.81 Å", "O4": "1 Cr at 1.61 Å and 2 K at 2.68 and 2.74 Å", "O5": "1 Cr at 1.64 Å, 1 Cu at 2.40 Å (Cr–O–Cu 140°) and 2 K at 2.79 and 2.83 Å", "H1 and H2": "1 O at 0.99 Å, facing 1 O at 1.71 to 1.75 Å (O–H···O 162 to 164°)"}, "shortest_distances_of_other_pairs_Å": {"Cu–Cr": 3.32, "K–Cr": 3.41, "K–Cu": 3.83}, "lowest_mixture_of_other_formulas": [{"formula": "K2Cr2O7", "space_group": "C2/c", "share_of_atoms": 0.579, "formation_energy_eV_per_atom": -1.938, "structure_is_from": "the Materials Project"}, {"formula": "H2O", "space_group": "Cmc2_1", "share_of_atoms": 0.316, "formation_energy_eV_per_atom": -1.094, "structure_is_from": "the Materials Project"}, {"formula": "CuO", "space_group": "C2/c", "share_of_atoms": 0.105, "formation_energy_eV_per_atom": -0.813, "structure_is_from": "the Materials Project"}], "energy_above_that_mixture_meV_per_atom": -11}, "notes_on_the_results": {"notes": ["DFT reaches this structure both by itself and after a learned potential has taken the relaxation's first steps. No distortion of lower symmetry was looked for, except any that an order of spins or orbitals brings, so the crystal may be unstable against one.", "The lowest orders that were compared lie within 1 meV per magnetic atom of each other, so in this method the crystal would order only below about 10 K, if at all, unless other pairs of spins couple more strongly.", "Through its 6 O, Cu shares corners with 4 Cr. Through its 4 O, Cr shares corners with 2 Cu. That count leaves out K.", "The magnetic order is undecided, since the lowest states are too close to rank with confidence.", "The gap depends on the order: in r²SCAN+U and on the same k-points, another state, with a net moment of 1.0 μB per formula unit, has a gap that is 0.09 eV narrower.", "Occupations of the d shells' natural orbitals, out of 1 for each spin, with U = 1 eV on Cr and 3 eV on Cu: Cu, majority 1.00, 0.99 × 3, 0.98 and minority 1.00, 0.99 × 2, 0.98, 0.28; Cr, 0.45 × 2, 0.44, 0.43, 0.42 in both spins.", "The electrons with a U may settle in several states, and this is the lowest that a search found in this cell."]}, "run_times": {"relaxation_and_ground_state": ["The learned potential PET-OMat, first guess at the structure, which DFT may not use (19 atoms): 9 s on 4 vCPUs (Intel Xeon).", "r²SCAN+U single point, 20 runs (spin-polarised): from 5 s (38 atoms, 12 k-points, light settings) to 44 s (38 atoms, 105 k-points) on 16 vCPUs, summing to 5.3 min.", "r²SCAN+U single point (19 atoms, 48 k-points, light settings): 11 s on 4 vCPUs (Intel Xeon).", "r²SCAN+U search for the lowest filling of the orbitals, 2 runs (19 atoms, spin-polarised, light settings): 20 s (12 k-points) and 22 s (18 k-points) on 4 vCPUs (AMD EPYC).", "r²SCAN+U search for the lowest filling of the orbitals (38 atoms, 8 k-points, spin-polarised, light settings): 7 s on 16 vCPUs (AMD EPYC).", "r²SCAN+U relaxation, 2 runs (19 atoms, spin-polarised): 9 s (36 k-points, 6 steps) and 10 s (48 k-points, 7 steps) on 16 vCPUs (AMD EPYC).", "r²SCAN+U single point with band energies, 3 runs (38 atoms, 105 k-points, spin-polarised): from 23 s (bands at 15 k-points) to 1.9 min (bands at 108 k-points) on 16 vCPUs, summing to 3.4 min.", "Together these used 2.5 vCPU-hours."]}}